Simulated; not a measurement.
{"formula": "Ba2La3Cr3Ti2O15", "space_group": "Cmmm", "property": "electric field gradients and quadrupole couplings", "method": {"name": "r²SCAN+U (U = 1 eV on Cr and 1.4 eV on Ti)", "program": "dft", "known_error": "In our tests on 74 crystals, none a known magnet or with a U, 83 quadrupole couplings lay typically 10% from the measured ones, but small ones can be far off, and in four salts with nearly degenerate d orbitals Fe's Mössbauer splittings were mostly 1.6 to 3 times too large."}, "notes": ["The gradients are for atoms at rest. Vzz is the tensor's principal value of largest size. A coupling is the size of eQVzz/h, for the isotope's tabulated quadrupole moment Q (Stone, IAEA, INDC(NDS)-0833, 2021). A site's number counts its element's sites in the structure's order.", "The gradients are those of the magnetic state, whose order, uneven filling of the orbitals or slight distortion can give a site a gradient or an asymmetry that the structure's symmetry forbids. Where it makes a site's atoms differ, the largest is given. An NQR line leaves out the hyperfine field of that order, which would split it.", "The remaining notes are on the crystal's structure and ground state.", "In our tests on oxides, the gap in r²SCAN with a U missed measured ones by 0.5 eV on average, and was about as often too wide as too narrow.", "r²SCAN+U can choose the wrong magnetic order, or give one to a crystal that really has none."], "caution": "Some of these results are doubtful; see the notes after them.", "structure": {"cell": {"a": 5.577, "b": 27.626, "c": 3.926}, "sites": [["Ba", "4i", 0, 0.1979, 0], ["La", "2a", 0, 0, 0], ["La", "4i", 0, 0.403, 0], ["Cr", "2c", 0.5, 0, 0.5], ["Cr", "4j", 0, 0.0983, 0.5], ["Ti", "4j", 0, 0.3018, 0.5], ["O", "2b", 0.5, 0, 0], ["O", "4f", 0.25, 0.25, 0.5], ["O", "4i", 0, 0.095, 0], ["O", "4i", 0, 0.3038, 0], ["O", "8q", 0.2366, 0.3532, 0.5], ["O", "8q", 0.2494, 0.4508, 0.5]], "relaxed_in": "r²SCAN+U (U = 1 eV on Cr and 1.4 eV on Ti)", "starting_structure": "a calculated one from the Materials Project"}, "values": {"sites": {"Ba": {"Vzz_1e21_V_per_m2": -2.65, "asymmetry": 0.66, "isotope": "137Ba", "quadrupole_coupling_size_MHz": 15.1, "highest_NQR_line_MHz": 8.08}, "La1": {"Vzz_1e21_V_per_m2": -8.19, "asymmetry": 0.18, "Vzz_axis": "along b (towards a neighbouring O)", "isotope": "139La", "quadrupole_coupling_size_MHz": 40.8, "highest_NQR_line_MHz": 8.71}, "La2": {"Vzz_1e21_V_per_m2": 2.43, "asymmetry": 0.19, "Vzz_axis": "along a (towards a neighbouring O)", "isotope": "139La", "quadrupole_coupling_size_MHz": 12.1, "highest_NQR_line_MHz": 2.58}, "Cr1": {"Vzz_1e21_V_per_m2": 0.9, "asymmetry": 0.64, "isotope": "53Cr", "quadrupole_coupling_size_MHz": 3.26, "highest_NQR_line_MHz": 1.73}, "Cr2": {"Vzz_1e21_V_per_m2": 0.64, "asymmetry": 0.18, "isotope": "53Cr", "quadrupole_coupling_size_MHz": 2.3, "highest_NQR_line_MHz": 1.16}, "Ti": {"Vzz_1e21_V_per_m2": -0.81, "asymmetry": 0.87, "isotope": "49Ti", "quadrupole_coupling_size_MHz": 4.84, "highest_NQR_line_MHz": 0.952}, "O1": {"Vzz_1e21_V_per_m2": 3.74, "asymmetry": 0.07, "isotope": "17O", "quadrupole_coupling_size_MHz": 2.32, "highest_NQR_line_MHz": 0.694}, "O2": {"Vzz_1e21_V_per_m2": 2.64, "asymmetry": 0.14, "isotope": "17O", "quadrupole_coupling_size_MHz": 1.63, "highest_NQR_line_MHz": 0.487}, "O3": {"Vzz_1e21_V_per_m2": 4.45, "asymmetry": 0.35, "isotope": "17O", "quadrupole_coupling_size_MHz": 2.75, "highest_NQR_line_MHz": 0.807}, "O4": {"Vzz_1e21_V_per_m2": 2.08, "asymmetry": 0.69, "isotope": "17O", "quadrupole_coupling_size_MHz": 1.29, "highest_NQR_line_MHz": 0.358}, "O5": {"Vzz_1e21_V_per_m2": 3.04, "asymmetry": 0.21, "isotope": "17O", "quadrupole_coupling_size_MHz": 1.88, "highest_NQR_line_MHz": 0.56}, "O6": {"Vzz_1e21_V_per_m2": 4.0, "asymmetry": 0.0, "isotope": "17O", "quadrupole_coupling_size_MHz": 2.47, "highest_NQR_line_MHz": 0.742}}}, "ground_state": {"method": "r²SCAN+U", "program": "dft", "energy_above_hull_meV_per_atom": 22, "magnetic_order": "antiferromagnetic"}, "notes_on_the_results": {"notes": ["Where the asymmetry is near 1, Vzz's sign and axis say little."]}, "run_times": {"this_property": ["r²SCAN+U single point with electric field gradients (50 atoms, 60 k-points, spin-polarised): 51 s on 16 vCPUs (AMD EPYC)."]}}